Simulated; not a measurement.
{"formula": "Al2VO5", "space_group": "Cmcm", "property": "electronic permittivity and Born charges", "method": {"name": "HSE06 perturbation theory, with the ions held, on the structure from r²SCAN+U (U = 1 eV on V), in its magnetic order and averaged over that order's domains", "program": "dft", "known_error": "In our tests of HSE06 on 15 magnetic insulators, beside four in which it gave no value or didn't finish, the electronic permittivity was typically 6% from the measured one, and no crystal's mean error was much over 10%, except in two compounds of Eu, whose values were 20 and 51% too high."}, "notes": ["The indices and the reflectance, at normal incidence, hold well below the gap and above the vibrations, and the polarisability is by Clausius and Mossotti's relation. A single permittivity is a mean over directions, and the single index and the reflectance follow from the mean electronic permittivity. The principal indices are listed lowest first, and the birefringence is their spread.", "Tensors have x along a and y in the plane of a and b, and a Born tensor is that of the atom at its site's listed position, with a row for each direction of the field. An element's sites are numbered in the structure's order.", "The structure's stability wasn't tested in HSE06.", "The remaining notes are on the crystal's structure and ground state.", "r²SCAN+U can choose the wrong magnetic order, or give one to a crystal that really has none.", "A U can give moments to a compound with one d electron that really has none, as it does the metal SrVO₃, and VO₂, whose ions really pair."], "caution": "Some of these results are doubtful; see the notes after them.", "values": {"electronic_permittivity": 3.91, "refractive_index": 1.98, "principal_refractive_indices": [1.901, 2.016, 2.016], "birefringence": 0.115, "reflectance_below_the_gap": 0.108, "electronic_polarisability_Å3_per_formula_unit": 9.45, "electronic_permittivity_tensor": [[4.07, 0, 0], [0, 3.62, 0], [0, 0, 4.06]], "born_charges_e": [{"site": "Al", "mean": 3.17, "tensor": [[2.84, 0, 0], [0, 3.21, 0.06], [0, -0.24, 3.47]]}, {"site": "V", "mean": 4.68, "tensor": [[5.78, 0, 0], [0, 3.59, 0], [0, 0, 4.66]]}, {"site": "O1", "mean": -2.51, "tensor": [[-4.54, 0, 0], [0, -1.36, 0], [0, 0, -1.63]]}, {"site": "O2", "mean": -2.15, "tensor": [[-1.14, 0, 0], [0, -2.57, -0.88], [0, -1.14, -2.75]]}, {"site": "O3", "mean": -2.1, "tensor": [[-2.32, 0, 0], [0, -1.75, 0.42], [0, 0.19, -2.23]]}]}, "structure": {"cell": {"a": 3.546, "b": 9.329, "c": 9.71}, "sites": [["Al", "8f", 0, 0.1411, 0.0552], ["V", "4c", 0, 0.8209, 0.25], ["O", "4c", 0, 0.2468, 0.25], ["O", "8f", 0, 0.0451, 0.6158], ["O", "8f", 0, 0.3122, 0.569]], "relaxed_in": "r²SCAN+U (U = 1 eV on V)", "starting_structure": "a calculated one from the Alexandria database"}, "ground_state": {"method": "r²SCAN+U", "program": "dft", "energy_above_hull_meV_per_atom": 41, "magnetic_order": "ferromagnetic", "kind_of_order_is_decided_in_this_method": false}, "notes_on_the_results": {"notes": ["Where the gap without exact exchange is narrow or closed, as it is here, HSE06's electronic permittivity can be far off.", "The remaining notes are on the crystal's structure and ground state.", "The magnetic order is undecided, since the lowest states are too close to rank with confidence.", "The gap depends on the order: in r²SCAN+U and on the same k-points, another state, with opposed spins and no net moment, has a gap that is 0.11 eV wider."]}, "run_times": {"this_property": ["HSE06 single point (16 atoms, 48 k-points, spin-polarised): 2.4 min on 16 vCPUs (AMD EPYC).", "HSE06 DFPT permittivity and Born charges with their ground state (16 atoms, 48 k-points, spin-polarised): 24 min on 32 vCPUs (AMD EPYC).", "Together these used 13 vCPU-hours."]}}